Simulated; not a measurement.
{"formula": "ZnGeAs2", "space_group": "I-42d", "property": "sound speeds, the Debye temperature, and rough estimates of the thermal conductivity", "method": {"name": "Christoffel's equation for sound, starting from the crystal as relaxed in BEEF-vdW", "program": "VASP 6.6.1", "run_in": "BEEF-vdW", "by_quantity": ["Debye temperature, longitudinal speed of sound, transverse speed of sound: BEEF-vdW, from the elastic constants"], "in_general": "The elastic constants, from strained cells in the ground state's own method, give the speeds and the Debye temperature. Cahill's model gives the conductivity of a glass, and Slack's formula a rough one for the crystal, with no scattering calculated and the anharmonicity guessed from Poisson's ratio. In our test on 51 measured crystals, with r²SCAN's elastic constants, Slack's was typically off by a factor of 2.6, either way. The ground state's own program gives the stresses. Our own scripts fit the elastic constants to them, and apply the published formulas."}, "structure": {"cell": {"a": 5.793, "c": 11.438}, "sites": [["Zn", "4a", 0, 0, 0], ["Ge", "4b", 0, 0, 0.5], ["As", "8d", 0.251, 0.25, 0.125]], "relaxed_in": "BEEF-vdW", "starting_structure": "a measured one from the Crystallography Open Database"}, "values": {"longitudinal_sound_speed_of_a_polycrystal_in_km/s": 4.55, "shear_sound_speed_of_a_polycrystal_in_km/s": 2.69, "Debye_mean_of_the_sound_speeds_in_km/s": 2.95, "highest_sound_speed_in_any_direction_in_km/s": 4.85, "lowest_sound_speed_in_any_direction_in_km/s": 2.22, "acoustic_impedance_of_a_polycrystal_in_MRayl": 22.7, "Debye_temperature_from_the_elastic_constants_in_K": 305, "least_lattice_thermal_conductivity_at_300_K_by_Cahill's_model_in_W/(m_K)": 0.62, "lattice_thermal_conductivity_at_300_K_by_Slack's_formula_in_W/(m_K)": null}, "notes_on_the_results": {"notes": ["Sound, from the elastic constants by VASP's BEEF-vdW: in a polycrystal 4.55 km/s lengthwise and 2.69 in shear, from a bulk modulus of 55.3 GPa, a shear modulus of 36.0 GPa and a density of 4.98 g/cm³. Its acoustic impedance is 22.7 MRayl.", "The three waves' speeds in km/s are 4.22, 3.06 and 3.02 along a; 4.19, 3.06 and 3.06 along c. Over all directions they range from 2.22 to 4.85.", "Debye temperature: 305 K, from a mean speed of 2.95 km/s, which is over the single crystal's directions and weights the slowest waves most.", "Cahill's model gives 0.62 W/(m K) at 300 K for the conductivity that its lattice would have as a glass, which is roughly the least that it could have.", "In BEEF-vdW it is a metal, whose electrons carry and scatter heat, so Slack's estimate is left out."]}, "run_times": {"this_calculation": ["The learned potential PET-OMat, finite-difference Hessian to precondition DFT's relaxation, 4 runs (8 atoms): 8 to 10 s each on 4 vCPUs (Intel Xeon), summing to 35 s.", "VASP, BEEF-vdW relaxation in a fixed cell for the elastic constants, 4 runs (8 atoms, 12×12×12 k-mesh): from 15 min (3 steps) to 43 min (2 steps) on 16 vCPUs, summing to 1.9 h.", "Together these used 30 vCPU-hours."]}}